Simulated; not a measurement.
{"material": "amorphous Zn₂SnO₄", "nominal_atomic_percent": {"O": 57.14, "Sn": 14.29, "Zn": 28.57}, "how_its_cells_were_made": "The learned potential PET-MAD-S 1.6 cooled 6 melts of about 98 atoms (starting temperature 3100 to 3900 K) at 68 to 87 K/ps, with its pressure corrected to DFT's, to 45% of their starting temperature, and then to 300 K in a few ps. VASP, in r²SCAN+rVV10 without spin, then relaxed each glass's atoms and volume at 0 K. Springs kept the hot anions from pairing. So fast a quench leaves more disorder than a real glass has, and the composition may really crystallise or unmix.", "cell": "Number 4 of 6. One cell's values scatter about the glass's.", "atoms_in_the_cell": {"O": 56, "Sn": 14, "Zn": 28}, "structure": {"method": "A learned potential's quench, last relaxed in r²SCAN+rVV10 by our DFT code.", "cubic_cell_side_angstrom": 10.614, "positions_angstrom": {"O": [[4.54, 5.53, 2.56], [9.58, 3.01, 2.85], [8.28, 10.0, 8.61], [7.24, 0.56, 3.57], [8.05, 2.79, 4.99], [3.35, 10.41, 8.94], [8.98, 10.36, 5.46], [8.67, 1.87, 7.71], [0.56, 3.24, 0.44], [5.18, 8.12, 1.31], [2.57, 8.84, 0.9], [5.92, 1.42, 8.89], [1.86, 9.85, 3.72], [10.27, 4.87, 5.6], [10.6, 5.48, 9.02], [4.91, 4.04, 7.88], [0.66, 10.25, 7.35], [10.14, 0.49, 2.44], [2.4, 0.99, 1.4], [7.09, 5.64, 1.84], [8.19, 1.75, 10.48], [4.98, 3.75, 5.03], [2.23, 6.64, 3.34], [3.21, 1.37, 6.47], [5.76, 6.65, 7.51], [0.37, 0.3, 10.56], [0.49, 3.01, 7.67], [6.09, 1.29, 6.29], [6.6, 3.22, 2.72], [0.04, 2.08, 5.25], [6.34, 9.3, 6.52], [2.51, 4.61, 5.84], [7.92, 9.52, 0.86], [2.46, 5.31, 8.55], [0.04, 8.34, 9.62], [10.56, 8.28, 1.87], [4.52, 1.05, 3.73], [8.09, 4.42, 7.71], [5.39, 0.09, 0.78], [8.77, 7.46, 7.1], [1.27, 7.49, 7.29], [10.22, 7.86, 4.82], [5.75, 9.35, 9.08], [7.45, 5.53, 4.71], [4.84, 5.86, 0.02], [9.65, 5.86, 2.89], [1.84, 6.07, 0.53], [2.17, 3.81, 3.22], [6.35, 3.87, 10.15], [4.77, 6.52, 4.96], [7.25, 8.24, 3.44], [2.69, 2.56, 9.19], [3.7, 9.43, 6.28], [4.14, 3.0, 0.95], [7.91, 7.17, 9.83], [3.41, 7.69, 9.11]], "Sn": [[5.58, 4.34, 1.31], [7.47, 2.88, 8.93], [4.83, 0.15, 7.42], [8.22, 4.46, 3.14], [9.2, 1.21, 4.02], [9.42, 3.29, 6.53], [3.42, 5.13, 4.16], [1.18, 3.88, 9.3], [1.12, 10.02, 1.78], [4.41, 5.83, 8.72], [1.41, 6.98, 9.38], [7.07, 0.05, 10.11], [4.21, 9.18, 10.41], [6.07, 2.11, 4.42]], "Zn": [[7.28, 9.53, 4.84], [6.52, 7.01, 0.43], [1.21, 5.72, 6.61], [2.09, 0.95, 9.99], [4.93, 7.94, 6.18], [9.15, 7.84, 3.15], [1.23, 1.4, 6.77], [0.66, 6.24, 2.0], [9.88, 1.79, 0.91], [3.15, 0.17, 4.76], [1.37, 8.09, 4.19], [4.56, 2.82, 9.55], [9.24, 8.24, 0.28], [4.27, 1.24, 1.87], [3.4, 6.92, 1.54], [10.13, 8.84, 6.51], [3.7, 3.23, 6.57], [6.49, 9.6, 2.18], [6.04, 5.14, 6.12], [7.82, 0.34, 6.92], [6.11, 6.64, 3.48], [7.21, 8.21, 8.1], [0.53, 3.71, 4.11], [8.85, 6.09, 8.54], [9.02, 6.43, 5.49], [2.17, 3.0, 1.52], [10.19, 10.15, 8.99], [2.27, 9.15, 7.58]]}}, "density": {"method": "The volume that VASP's r²SCAN+rVV10 gave after the learned potential's quench.", "known_error": "It was 4% from the measured density (root mean square) in 45 oxide glasses and dense films.", "g_per_cm3": 6.09}, "thermal_conductivity": {"method": "Calculated by the harmonic theory of Allen and Feldman, in r²SCAN+rVV10 without spin, by our plane-wave PAW DFT code. That relaxed the cell's atoms again at its volume, to 0.003 eV/Å, and found its force constants by perturbation theory, at 500 eV and Γ. They were interpolated to 4×4×4 wavevectors, with the long-ranged forces of the Born charges. A mode's diffusivity sums its couplings to the others by the heat flux, and we gave that sum's delta function a Gaussian's standard deviation of 0.99 meV, which is four spacings of the lower half of the modes. The modes have Bose–Einstein statistics, and the structure is frozen at every temperature. Anharmonicity, the long free paths of sound waves, any electrons' heat and a film's interfaces are left out.", "known_error": "It usually reads low, and it failed its check on films. For about 55 bulk oxide glasses at room temperature, it gave a median 0.8 of the measured value, and 0.65 to 1.1 for eight in ten. About a quarter of those were measured as diffusivities, which we multiplied by our own heat capacities. For 19 oxide and nitride films the median was 0.8 too, but that range was 0.5 to 1.6, and it predicted the changes between one laboratory's films no better than assuming none. In–Zn and In–Ga–Zn oxides read 0.45 to 0.75, and no oxide of Hf or Zr could be checked. Other temperatures are nearly unchecked, and the cold values can be much lower still, as Si₃N₄'s was at 100 K.", "at_300_k_w_per_m_k": 0.835, "along_x_y_and_z_at_300_k_w_per_m_k": [0.868, 0.83, 0.807], "by_temperature_w_per_m_k": {"100 K": 0.478, "150 K": 0.626, "200 K": 0.724, "250 K": 0.79, "300 K": 0.835, "400 K": 0.889, "500 K": 0.918, "600 K": 0.935}}, "dielectric_response": {"method": "Perturbation theory in r²SCAN+rVV10 by our DFT code, on a shifted 2×2×2 mesh, with the ions' part from the harmonic modes at Γ. One soft mode can dominate that part in a cell.", "known_error": "These weren't themselves checked against measurements. In 356 oxide cells both constants were a median 2% above those of a method in VASP, whose static constant erred by about 25% against measured oxides. That one was 1.6 to 1.8 times too high for five of nine films with much La or Zr, and only 0.4 to 0.6 of the four highest measured constants, those of Nb₂O₅, SrTa₂O₆, LaLuO₃ and a bismuth borate.", "electronic_dielectric_constant": 4.26, "static_dielectric_constant": 14.5, "mean_born_charges_e": {"O": -2.07, "Sn": 3.97, "Zn": 2.16}}, "run_times": ["r²SCAN+rVV10 relaxation, perturbation theory with a field and Allen–Feldman sums in our DFT code (98 atoms): 746 s on 16 vCPUs (AMD EPYC)."]}